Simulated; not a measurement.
{"fragment": "O2", "formula": "O2", "face": "hexagonal MoSi₂(10-11)", "about": "Part of a network of reactions for the thermal atomic layer deposition of MoSi2 on itself. The slab was cut from the crystal at rev-vdW-DF2's lattice (a = 4.612, c = 6.600 Å), and is 6.8 Å thick, with its lowest 45% of atoms held and Si outermost. In rev-vdW-DF2 it had the lowest surface energy, by only 0.7%, of 24 endings of 6 low-index faces that aren't polar, each in its smallest cell, at chemical potentials midway between those of the film's equilibria with its two neighbouring solids. In rev-vdW-DF2's tests of this slab with Cl, CO and an adatom, a finer k-mesh than the energies' moved an energy of adsorption by up to 0.02 eV (1.5%), a wider cell (where the site was the same) by 0.02 eV (1.3%), and more held layers by 0.03 eV (2.0%), where the percentages are of those energies' mean size. The solid MoSi2 of a cycle's reactions is the usual form, against which this one's static energy is +0.028 eV an atom in rev-vdW-DF2. The film is taken to be this form of the crystal, though it may grow in another, or be amorphous.", "method": "Plane-wave PAW DFT. rev-vdW-DF2 made the structures and vibrations, from starts that learned potentials proposed, and r²SCAN+rVV10, optB88-vdW and RPBE are single points on those structures. optB88-vdW is close kin to rev-vdW-DF2, so their agreement shows little, and RPBE has no dispersion, so it binds large fragments too weakly. A star marks what is adsorbed. Each fragment is alone in its cell on a clean face, where a film that grows is crowded and rough. Energies are electronic, with no zero-point energy unless they say so. The slab is Mo18Si42, with its lowest 27 atoms held, in a cell of 1.07 nm² by 22.5 Å, with a dipole correction. Its k-mesh is 2×2 shifted for structures and 3×3 for energies, which are extrapolated from a Gaussian smearing of 0.2 eV. Each energy had a search for lower electronic states. rev-vdW-DF2's also tested for a magnet, and the other methods have spin only where it found one. Free molecules and solids were relaxed in rev-vdW-DF2 too, in cells and meshes of their own, and each method has one cutoff for them and the slab. Atoms count as bonded within 1.22 times the sum of their covalent radii plus 0.1 Å, and hollows of different stacking aren't told apart. Wavenumbers are with the slab held still, so by the reduced mass the stretch of a bond to one of its atoms is too low, by up to about half where that atom is much the lighter.", "search": "The learned potential PET-MAD relaxed 40 starts, which were made by bringing the free molecule down onto the face, and as that could put its centre on the slab, 24 more that were docked. It then tried 16 changes to the lowest. Another learned potential relaxed 48 more starts. DFT relaxed 2 of the proposed structures.", "known_errors": ["Against 9 binding energies of H, O and small molecules on Ru, Rh and Ir, derived from measurements, the mean absolute error was 0.33 eV (29% of the mean size) in rev-vdW-DF2, 0.49 (43%) in r²SCAN+rVV10, 0.33 (29%) in optB88-vdW and 0.29 (25%) in RPBE. In rev-vdW-DF2, all of them were too strong. RPBE's error is mostly that of NH₃ and two alkanes, which it binds too weakly or not at all. In rev-vdW-DF2, 7 differences between them of over 0.2 eV (0.61 on average) were 25% off, and 100% had the right sign. So rev-vdW-DF2 missed our pass mark (0.2 eV and 25%, with differences under 50% off and 85% right in sign). Trends between faces are barely tested. No measured case had a halogen, a precursor or a large ligand, or was on Mo or a compound.", "A random 75 early fragments were searched again, about three times as hard and from another seed. In rev-vdW-DF2 that found a state over 0.1 eV lower (3% of a mean formation energy) in 6 of them, by at most 0.8 eV. The larger ones among them had had about 50 to 65 starts on PET-MAD, where later ones have 112."], "first_starts_that_became_something_else_on_PET-MAD": {"2 O*": 38}, "adsorption_energy_eV": {"reaction": "O2(g) → O2*", "unpaired_electrons_in_the_gas": 2, "rev-vdW-DF2": -2.85, "r²SCAN+rVV10": -2.86, "optB88-vdW": -2.92, "RPBE": -2.22, "range": "0.70 eV, 26% of their mean size (0.07 eV without RPBE)", "signs": "agree"}, "formation_energy_eV": {"reaction": "2 H2O(g) → O2* + 2 H2(g)", "rev-vdW-DF2": 2.0, "r²SCAN+rVV10": 2.1, "optB88-vdW": 1.85, "RPBE": 2.51, "range": "0.66 eV, 31% of their mean size (0.25 eV without RPBE)", "signs": "agree"}, "desorption": {"about": "Whole, by detailed balance with an ideal gas, assuming that every collision sticks with no barrier, on 15 sites a nm². It may react sooner. The adsorbate's atoms vibrate harmonically on a rigid slab, with imaginary modes and those under 50 cm⁻¹ raised to that, which understates the entropy of what is loosely bound.", "°C": [200, 300, 400], "rev-vdW-DF2_zero_point_change_on_adsorbing_eV": 0.04, "free_energy_of_adsorption_at_10_Pa_eV": {"rev-vdW-DF2": [-1.65, -1.4, -1.16], "r²SCAN+rVV10": [-1.66, -1.42, -1.17], "optB88-vdW": [-1.71, -1.47, -1.23], "RPBE": [-1.01, -0.77, -0.53]}, "log10_rate_constant_per_s": {"rev-vdW-DF2": [-13.4, -8.2, -4.6], "r²SCAN+rVV10": [-13.5, -8.3, -4.7], "optB88-vdW": [-14.1, -8.8, -5.1], "RPBE": [-6.6, -2.6, 0.1], "range": [7.5, 6.2, 5.2], "range_without_RPBE": [0.7, 0.6, 0.5]}}, "in_rev-vdW-DF2": {"bonded": "O to 1 Si (×2)", "bonds_to_the_slab_Å": {"O1–Si(s)": [1.71], "O2–Si(s)": [1.69]}, "own_bonds_Å": {"O1–O2": 1.52}, "bader_charge_e": -1.63, "bader_charges_e": {"O1": -0.81, "O2": -0.82}, "work_function_eV": {"clean": 5.07, "with_it": 5.41}, "largest_move_of_a_slab_atom_Å": 0.25, "wavenumbers_cm-1": "112 141 250 532 551 608", "poses_and_their_eV_above_it_on_the_structures_mesh": [["O to 1 Si (×2)", 0.0], ["O to 1 Si (×2)", 0.11]], "structure_Å": "O1 0.00 0.00 1.45; O2 -1.41 0.56 1.40; Si(s) 0.54 -0.70 -0.02; Si(s) -1.56 1.26 -0.13"}, "run_times": ["a search for a fragment's poses with the learned potential PET-MAD (62 atoms): 273 s on 16 vCPUs (AMD EPYC).", "relaxations with a learned potential, and not DFT (62 atoms): 6 s on one shared H100.", "rev-vdW-DF2 relaxation of a slab, 3 runs (60 to 62 atoms): 35 to 74 s each on 16 vCPUs (AMD EPYC, Intel Xeon).", "rev-vdW-DF2 single point on a slab, with a search for lower electronic states, 3 runs (60 to 62 atoms): 17 to 202 s each on 16 vCPUs (AMD EPYC, Intel Xeon).", "r²SCAN+rVV10 single point on a slab, with a search for lower electronic states, 2 runs (60 to 62 atoms): 61 to 88 s each on 16 vCPUs (AMD EPYC).", "optB88-vdW single point on a slab, with a search for lower electronic states, 2 runs (60 to 62 atoms): 28 to 101 s each on 16 vCPUs (Intel Xeon).", "RPBE single point on a slab, with a search for lower electronic states, 2 runs (60 to 62 atoms): 14 to 34 s each on 16 vCPUs (AMD EPYC, Intel Xeon).", "rev-vdW-DF2 force constants of an adsorbate by finite differences in the DFT code (62 atoms): 256 s on 16 vCPUs (Intel Xeon)."]}